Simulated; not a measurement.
{"formula": "TiNbPd6", "space_group": "P4/mmm", "property": "magnetic ground state among collinear orders", "method": {"name": "r²SCAN", "program": "dft", "known_error": "On metals with no moment on V to Ni or in an f shell in our tests, it told rightly whether a magnet has a net moment or is an antiferromagnet in 4 of 7, gave moments to 7 of 18 that have no magnetic order, and made weak magnets' moments several times too large. Its competing phases and elements may have used any of our builds. Put on one zero, their energies agreed within 0.13 meV per atom in nine of ten, but about one magnetic run in fifty ended in another state."}, "notes": ["The moments are spins alone, and a site's is that within a sphere whose radius is about 0.4 of its atom's shortest bond.", "r²SCAN can give a metal moments that are too large, or that the real one lacks, and can choose the wrong order."], "caution": "Some of these results are doubtful; see the notes after them.", "values": {"magnetic_order": "antiferromagnetic", "kind_of_order_is_decided_in_this_method": true, "net_moment_μB_per_formula_unit": 0.0, "site_moments_μB": {"Ti": [0.56, -0.56], "Nb": [0.49, -0.49]}, "list_of_orders": [{"order": "the ground state's order (spins opposed in all of the Nb–Ti pairs at 3.92 Å, all of the Ti–Ti pairs at 3.92 Å and all of the Nb–Nb pairs at 3.92 Å)", "energy_meV_per_magnetic_atom": -8.2}, {"order": "parallel spins", "energy_meV_per_magnetic_atom": 0}, {"order": "spins opposed in half of the Ti–Ti pairs at 3.92 Å (0.1 μB on Nb)", "energy_meV_per_magnetic_atom": 6.0}]}, "structure": {"cell": {"a": 3.925, "c": 7.835}, "sites": [["Ti", "1a", 0, 0, 0], ["Nb", "1b", 0, 0, 0.5], ["Pd", "1c", 0.5, 0.5, 0], ["Pd", "1d", 0.5, 0.5, 0.5], ["Pd", "4i", 0, 0.5, 0.2487]], "relaxed_in": "r²SCAN", "starting_structure": "a calculated one from the Alexandria database"}, "ground_state": {"method": "r²SCAN", "program": "dft", "energy_above_hull_meV_per_atom": 74}, "notes_on_the_results": {"notes": ["By their coarse meshes of k-points, the list's energies can be several meV off.", "Spins are opposed in all of the Nb–Ti pairs at 3.92 Å and in all of the Nb–Nb pairs at 3.92 Å. The spins form alternating (112) layers, 2.3 Å apart.", "This is the lowest state found from 12 collinear starts. The list's distances and energies, per Ti or Nb atom, are from rougher runs with fewer k-points, on the structure relaxed from parallel spins. With the full k-points, and relaxed only where that promised a gain, this state lies 7.8 meV per Ti or Nb atom below parallel spins. Relaxing this order promised next to no gain, so its structure is the one to which the parallel start relaxed. The list leaves out further states, from +11.4 up."]}}